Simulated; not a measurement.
{"formula": "Cs2ClF", "space_group": "R-3m", "property": "band gap", "method": {"name": "HSE06, without phonons or spin–orbit coupling, but for the values that name the coupling", "program": "dft"}, "values": {"band_gap_eV": 6.47, "gap_type": "direct", "valence_top_at": "Γ", "conduction_bottom_at": "Γ", "least_direct_gap_eV": 6.47, "band_gap_with_spin_orbit_eV": 6.42}, "structure": {"cell": {"a": 4.474, "c": 22.739}, "sites": [["Cs", "6c", 0, 0, 0.2362], ["Cl", "3a", 0, 0, 0], ["F", "3b", 0, 0, 0.5]], "relaxed_in": "r²SCAN+rVV10", "starting_structure": "a calculated one from the Alexandria database"}, "ground_state": {"method": "r²SCAN+rVV10", "program": "dft", "energy_above_hull_meV_per_atom": 43, "band_gap_eV": 5.65, "magnetic_order": "none"}, "notes_on_the_results": {"notes": ["The gap with spin–orbit coupling is HSE06's, less the 0.05 eV that the coupling takes from the gap in r²SCAN on this structure."], "on_the_method": {"known_error": "In our tests on 19 halides to which it gave over 6 eV, HSE06 was 2 eV narrower than the measured gap on average."}}, "run_times": {"this_property": ["HSE06 single point with band energies (4 atoms, 49 k-points, bands at 3 k-points): 9 s on 16 vCPUs (Intel Xeon).", "r²SCAN single point, 2 runs (4 atoms): 5 s (64 k-points) and 11 s (338 k-points) on 4 vCPUs (Intel Xeon).", "r²SCAN single point with band energies, 2 runs (4 atoms, 64 k-points): 5 s (bands at 3 k-points) and 13 s (bands at 68 k-points) on 4 vCPUs (Intel Xeon).", "r²SCAN+SOC single point with band energies (4 atoms, 64 k-points, with a search for the band edges over many further k-points): 3 s on 16 vCPUs (AMD EPYC).", "Together these used 5.5 vCPU-minutes.", "Of these, the runs added for a study of the band edges with spin–orbit coupling (methods run: r²SCAN, r²SCAN+SOC) used 3.1 vCPU-minutes.", "A calculation may also rest on runs that weren't added for it."]}}